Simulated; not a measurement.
{"formula": "VAu4", "space_group": "I4/m", "property": "surface energy and work function", "of": {"face": "(1 1 0)", "termination": "Au, with Au at 0.94 Å and V at 1.83 Å beneath it as cut"}, "method": {"name": "r²SCAN on a slab", "program": "dft", "known_error": "In our r²SCAN tests on four faces of Fe and Ni, work functions were 0.25 to 1.0 eV too low, and Fe's mean surface energy matched measurement; other magnets' are untested."}, "notes": ["The slab was started in the crystal's magnetic order, and no other was tried at the face.", "The surface stress is rough: in our test on one face of a metal, it went from 0.8 to 1.9 N/m with the mesh and the thickness.", "The moments are sizes, for each element's outermost atoms, however deep those lie. Each is within a sphere whose radius is about 0.4 of its atom's shortest bond, so a change in that bond at the face changes the value by that alone.", "The cut breaks 43.3 Au–Au (2.82 to 3.01 Å) and 10.8 V–Au (2.92 Å) bonds per nm², for the two new faces together.", "The slab is bare and stoichiometric. A learned potential (PET-OMat) chose its cut and starting positions, from which r²SCAN relaxed it. A reconstruction may have been missed, and no other thickness was tried.", "The values leave out spin–orbit coupling.", "The remaining notes are on the crystal's structure and ground state.", "r²SCAN can give a metal moments that are too large, or that the real one lacks, and can choose the wrong order."], "caution": "The crystal's structure or ground state is in some doubt; see the notes after the results.", "structure": {"cell": {"a": 6.528, "c": 3.997}, "sites": [["V", "2a", 0, 0, 0], ["Au", "8h", 0.2052, 0.3971, 0]], "relaxed_in": "r²SCAN", "starting_structure": "a calculated one from the Materials Project", "slab": {"atoms": 30, "thickness_A": 13.8, "surface_cell": {"a": 5.04, "b": 7.55, "gamma": 75.9}}}, "values": {"surface_energy_J_per_m2": 1.22, "work_function_eV": 4.91, "tensile_surface_stress_averaged_over_directions_N_per_m": 1.8, "outer_atoms_move_out_from_slab_middle_A": {"Au": -0.12}, "moment_within_spheres_of_topmost_atoms_μB": {"V": 2.36}, "their_moment_within_spheres_in_the_crystal_μB": {"V": 2.39}}, "ground_state": {"method": "r²SCAN", "program": "dft", "energy_above_hull_meV_per_atom": 17, "magnetic_order": "antiferromagnetic"}, "notes_on_the_results": {"notes": ["The remaining notes are on the crystal's structure and ground state.", "In its magnetic order, a distortion strains the crystal by up to 0.4%, which is averaged out in the structure that is given."]}, "run_times": {"this_property": ["The learned potential PET-OMat, first guess at the structure, which DFT may not use (10 atoms): 13 s on 4 vCPUs (AMD EPYC).", "The learned potential PET-OMat, screening and relaxations of candidate slabs, 3 runs (at most 96 atoms): from 35 s (1 face) to 2.2 min (15 faces) on 16 vCPUs, summing to 3.5 min.", "r²SCAN relaxation in a fixed cell, 3 runs (spin-polarised, cell with vacuum, 4 steps): from 3.8 min to 19 min (both of those: 30 atoms, 40 k-points) on 16 vCPUs (AMD EPYC), summing to 29 min.", "r²SCAN single point, 6 runs (spin-polarised): from 1.7 min (10 atoms, 1,320 k-points) to 22 min (30 atoms, 88 k-points, cell with vacuum) on 16 vCPUs (AMD EPYC), summing to 41 min.", "Together these used 20 vCPU-hours.", "These runs were for 3 cuts of its faces together."]}}